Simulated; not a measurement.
{"formula": "Cs2UF8", "space_group": "Imm2", "property": "refractive index and optical absorption", "method": {"name": "r²SCAN by independent particles, moved to HSE06's gap, without excitons, local fields, phonons or spin–orbit coupling", "program": "dft", "known_error": "In our tests on 54 crystals with direct gaps over 1.2 eV, it missed the refractive index measured below the gap by 3% on average, while Abbe numbers were about a quarter too high, and absorption near the edge was often only half the measured."}, "notes": ["The onsets share the error of HSE06's gap. In our three tests on gaps that end in an empty f level, HSE06 without spin–orbit coupling lay 0 to 1.1 eV above the measured optical gap.", "Coordinates of k are in the reciprocal axes of the conventional cell.", "The remaining notes are on the crystal's structure and ground state.", "In our tests against measurement, r²SCAN bound uranium's fluorides and chlorides too strongly, by 0.06 to 0.24 eV per atom, and most at its highest valences.", "Where empty 5f levels set the gap, that in r²SCAN can be far narrower than a hybrid functional's, and we haven't tested it against measurement.", "With spin–orbit coupling a gap in r²SCAN is usually too narrow, so it needn't be nearer the real one than the gap without."], "caution": "Some of these results are doubtful; see the notes after them.", "values": {"refractive_index_at_long_wavelengths": 1.61, "electronic_permittivity": 2.6, "refractive_index_at_589_nm": 1.65, "refractive_index_at_589_nm_by_polarisation": {"along a": 1.65, "along b": 1.67, "along c": 1.62}, "birefringence_at_long_wavelengths": 0.046, "birefringence_at_589_nm": 0.051, "abbe_number": 25, "onset_of_direct_absorption_at_1_per_μm_eV": 4.65, "onset_above_band_gap_eV": 0.02, "onset_of_direct_absorption_at_10_per_μm_eV": 4.75, "direct_absorption_at_589_nm_per_μm": 0, "efficiency_of_an_ideal_solar_cell_0.5_μm_thick_by_direct_absorption_percent": 0.0}, "structure": {"cell": {"a": 6.333, "b": 13.116, "c": 5.295}, "sites": [["Cs", "4d", 0, 0.3173, 0], ["U", "2a", 0, 0, 0.1441], ["F", "4c", 0.2655, 0, 0.3812], ["F", "4d", 0, 0.1414, 0.3572], ["F", "8e", 0.202, 0.0975, 0.9343]], "relaxed_in": "r²SCAN", "starting_structure": "a guess, made by putting other elements into another crystal's structure, and relaxing or resizing it with learned potentials"}, "ground_state": {"method": "r²SCAN", "program": "dft", "energy_above_hull_meV_per_atom": 0, "magnetic_order": "none"}, "notes_on_the_results": {"notes": ["Every transition is moved up by 1.37 eV, which makes the least direct gap 4.65 eV, as in HSE06. That is also its band gap, to within 0.02 eV.", "The transition across r²SCAN's least direct gap, at a point near k = (0.27, 0, 0), is forbidden or nearly so: its Kane energy 2|p|²/m is under 0.01 eV. No transition at that point up to 3.0 eV higher has a mean Kane energy of 1 eV.", "Some polarisation reaches 1 per μm at 4.65 eV, and at 4.77 eV all of them do, a spread of 0.12 eV. By axis, it is first reached at 4.77 eV along a, 4.66 eV along b and 4.65 eV along c.", "Up to 12 eV, the mean ε₂, smoothed by 0.1 eV, has peaks of 3.6 at 5.3 eV, 1.8 at 7.0 eV and 1.8 at 7.9 eV.", "With an empty 5f shell, the real absorption can begin far under HSE06's gap. UO₃'s begins about 1 eV under it (Wei et al., Chem. Sci. 16, 6744, 2025), and uranyl salts absorb from 2.5 eV (Skrodzki et al., Sci. Rep. 8, 11629, 2018), though our HSE06 gives UO₂F₂ a gap of 5.0 eV. If p, d or f levels of uranium form a band edge, spin–orbit coupling mixes them, which can brighten a weak or forbidden transition, though not one that parity forbids, and can shrink the spread between polarisations. r²SCAN misplaces the f levels of uranium, so the transitions from or to them are unreliable.", "Spin–orbit coupling, which is left out, narrows the least direct gap by 0.56 eV, and may move the onsets by as much.", "The remaining notes are on the crystal's structure and ground state.", "The crystal's relaxation moved far from the starting structure."]}, "run_times": {"this_property": ["HSE06 single point with band energies (11 atoms, 32 k-points, bands at 4 k-points): 83 s on 16 vCPUs (Intel Xeon).", "r²SCAN single point with independent-particle optics (11 atoms, 96 k-points, 48-point k-mesh for the optics, 99 bands, k·p interpolation between the k-points): 1.7 min on 4 vCPUs (Intel Xeon).", "r²SCAN single point with independent-particle optics (11 atoms, 96 k-points, 1 k-point for the optics, 33 empty bands): 37 s on 4 vCPUs (Intel Xeon).", "Together these used 31 vCPU-minutes."]}}